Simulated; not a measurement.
{"formula": "BaTiO3", "space_group": "P6_3/mmc", "property": "thermal expansion", "method": {"name": "harmonic phonons by finite displacements in r²SCAN", "program": "Our DFT code for the forces and phonopy 4.13 for the interpolation, with our own scripts for the force constants and sums", "known_error": "In our tests of r²SCAN, 11 of 136 crystals with a measured structure had an imaginary mode, and in 7 crystals whose lowest mode was at 20i to 73i cm⁻¹, VASP's lay within 9 cm⁻¹ of it."}, "notes": ["The remaining notes are on the crystal's structure and ground state.", "The crystal lies 8 meV per atom above another structure of this formula, a measured one (COD 9016624) in space group R3m.", "A real form can lie above another if it is made at high pressure or temperature. DFT can also misrank two forms, as r²SCAN puts rutile above anatase, and hcp Co above bcc.", "The gap in r²SCAN is typically 20 to 30% too narrow, by our tests."], "caution": "Some of these results are doubtful; see the notes after them.", "structure": {"cell": {"a": 5.727, "c": 13.954}, "sites": [["Ba", "2b", 0, 0, 0.25], ["Ba", "4f", "1/3", "2/3", 0.097], ["Ti", "2a", 0, 0, 0], ["Ti", "4f", "1/3", "2/3", 0.6537], ["O", "6h", 0.5179, 0.0358, 0.25], ["O", "12k", 0.1652, 0.3304, 0.5806]], "relaxed_in": "r²SCAN", "starting_structure": "a measured one from the Crystallography Open Database"}, "values": {"mean_linear_expansion_at_300_K_1e-6_per_K": null}, "ground_state": {"method": "r²SCAN", "program": "our DFT code", "energy_above_hull_meV_per_atom": 8, "magnetic_order": "none"}, "notes_on_the_results": {"notes": ["No expansion was calculated, since the quasi-harmonic approximation needs every phonon to be real.", "There are imaginary modes at 4 of the 4 wavevectors that were calculated. The lowest calculated mode is 123i cm⁻¹ at Γ. It has 52% of its kinetic energy on O and 47% on Ti, and moves the atoms mostly along c. So the crystal would distort at 0 K, unless zero-point motion prevents it. Heat can make such a structure stable, which harmonic phonons can't show."]}, "run_times": {"this_property": ["Our DFT code, r²SCAN single point (30 atoms, 144 k-points): 35 s on 4 vCPUs (AMD EPYC).", "Our DFT code, r²SCAN single point, 49 runs: from 34 s (30 atoms, 144 k-points) to 94 s (60 atoms, 72 k-points) on 16 vCPUs (AMD EPYC), summing to 57 min.", "Our DFT code, r²SCAN DFPT permittivity and Born charges with their ground state (30 atoms, 50 k-points, further k-points of its own for the field's response): 27 s on 16 vCPUs (AMD EPYC).", "phonopy, phonon spectrum and thermal properties from given force constants (30 atoms): 12 s on 4 vCPUs (Intel Xeon).", "phonopy, phonon density of states from given force constants (30 atoms): 3 s on 4 vCPUs (AMD EPYC).", "Together these used 15 vCPU-hours."]}}